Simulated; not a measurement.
{"material": "amorphous SiO₂/largely crystalline HfO₂ with an oxide layer of 75% Ba and 25% Dy", "family": "dipole layers between amorphous silica and largely crystalline hafnia", "design": {"dopant": "Ba", "codopant": "Dy", "share": 25}, "added_cations_1e14_per_cm2": {"Ba": 5.44, "Dy": 1.81}, "method": "Learned potentials made this structure. NEP89 quenched the two films, and PET-MAD relaxed them, and then, with every mass set to 25 u, melted the middle of the stack at 5000 K, held it at 3200 K for 4.5 ps, cooled it to 1400 K in 9 ps and then to 100 K, and relaxed it. r²SCAN in our DFT code at 500 eV (PAW, Γ point, dipole correction) then relaxed it for up to 12 steps, towards 0.12 eV/Å. Atoms tagged 0 stayed where the potentials put them, and those tagged 2 moved as one body. The undoped stacks' and crystalline oxides' values were calculated beforehand in our DFT code, with the same PAW files. A threshold shift is the vacuum step of a blank, which is the same stack with a layer of HfO₂, less this stack's. The learned potential is poor for open 4f shells, so it melted Y in place of Dy, and only the DFT relaxation tells the two apart. There Dy is trivalent, with its 4f electrons held in the core, so their levels are left out of the gap.", "check_against_measurements": "This method missed its check: for six elements, differences between mean shifts were 0.32 V off, where 0.25 was allowed and predicting no change gives 0.44. That supports a large change's direction, and not its size. The other quantities are unchecked. No measured shift was compared for Ba. Measured with Dy alone, in other stacks: about −0.25 V from a 1 nm cap, of which an unknown share reached the interface (Van Elshocht et al., Journal of Vacuum Science and Technology B 27, 209, 2009).", "limits": "There is no silicon channel, gate metal or fixed charge, and the layer was put at the interface by hand. The potentials have no explicit long-range electrostatics. PET-MAD's energies favour large dipoles more than r²SCAN's do, so it probably exaggerates differences between layers. The slab's free faces can set its gap. The melt's height is fixed by an assumed volume for each oxide, which the added thickness mostly repeats.", "note": "This is one small glass. Its step scatters from glass to glass by 0.6 to 1.2 V, depending on the layer, so only the mean of many is a prediction. A state's shares are as our DFT code divides it among the atoms, and another division would give other shares.", "caution": "Some of these results are doubtful; see the notes after them.", "zero_of_the_shifts": "The blank only adds HfO₂ to HfO₂, which should shift nothing, yet its vacuum step lies 0.26 ± 0.05 V from that of the stack with no layer, for an unknown cause. So the zero of these shifts is unsure by about that much, and those from the blank were mostly more negative than the measured ones.", "threshold_shift_of_all_cells_V": {"mean": -1.202, "standard_error": 0.08, "cells": 128, "mean_from_the_stack_with_no_layer": -0.937}, "r2SCAN": {"vacuum_step_hafnia_less_silica_eV": 0.476, "slab_gap_eV": 3.429, "highest_filled_state_shares": {"Si": 0.0, "O": 0.95, "Hf": 0.05, "Dy": 0.0, "Ba": 0.0}, "lowest_empty_state_shares": {"Si": 0.28, "O": 0.67, "Hf": 0.0, "Dy": 0.01, "Ba": 0.04}, "threshold_shift_V": -2.498, "largest_force_left_eV_per_angstrom": 0.106, "dopants": {"Ba": {"effective_coordination_number": 5.68, "oxygen_bond_angstrom": 2.763, "share_of_its_oxygens_on_Si": 0.77, "share_of_its_oxygens_on_Hf": 0.32}, "Dy": {"effective_coordination_number": 5.03, "oxygen_bond_angstrom": 2.239, "share_of_its_oxygens_on_Si": 0.78, "share_of_its_oxygens_on_Hf": 0.33}}, "Si_O_Si_bridges": 40, "oxygens_on_one_Si": 16, "O_O_bonds": 0}, "structure_from_the_learned_potentials": {"cell_angstrom": [10.5, 10.5, 30.0], "elements": "Si O Si O Si O Si Si O O O Si O Si O O O Si O O O O Si O Si O O O O Si O O O O O O Si Si Si Si Si O O O O O Si O O O O O O O O O Si O O O Si Si O O O Si O Si O O Si Si O O Hf Hf O O Hf O Hf O O O O Hf Hf O Hf O Hf O O Hf O O O O O Hf O Hf O O O O Hf O O O O Hf O O Hf O O Hf Hf O O Hf O Hf Hf O Hf O O O Hf O O O Hf O O O O O O Hf Hf O O O O Dy O Ba Dy Ba Ba O O O O Ba Ba Ba O", "tags": "01010000111111011111110110011001001011101000011110000010000101001101001012122112212112211222111221112121111122121111221112221212122122122212122211111111111111111", "positions_angstrom": [[3.743, 9.258, 7.572], [9.661, 2.483, 10.422], [0.996, 9.025, 6.73], [2.2, 2.806, 10.235], [5.669, 6.847, 7.738], [3.729, 0.395, 7.785], [1.188, 6.043, 6.411], [9.689, 3.949, 6.18], [2.965, 7.0, 13.21], [3.217, 9.421, 12.478], [7.473, 6.672, 13.395], [8.804, 1.225, 9.675], [1.335, 7.589, 10.584], [0.605, 3.187, 10.74], [6.398, 7.084, 9.163], [7.644, 9.352, 13.369], [5.37, 8.044, 12.497], [6.997, 8.087, 12.674], [0.412, 4.696, 10.185], [6.693, 1.964, 15.701], [4.834, 3.127, 11.364], [0.542, 3.31, 12.352], [3.985, 4.706, 6.532], [7.824, 4.053, 13.429], [0.704, 2.094, 13.481], [5.349, 4.508, 5.607], [6.988, 3.467, 7.44], [7.404, 5.332, 11.038], [1.826, 1.082, 12.759], [10.188, 5.199, 8.845], [9.614, 4.097, 7.807], [9.909, 1.198, 13.792], [8.946, 6.193, 9.13], [3.477, 3.138, 6.771], [0.65, 7.699, 17.006], [4.702, 2.614, 8.852], [4.529, 3.886, 12.82], [0.722, 6.186, 16.382], [3.842, 2.397, 10.288], [4.295, 1.884, 7.468], [7.125, 5.237, 12.668], [2.595, 9.152, 6.423], [4.532, 5.652, 7.783], [8.241, 4.316, 5.474], [0.747, 9.041, 8.341], [4.946, 3.061, 14.131], [3.952, 8.271, 13.428], [8.646, 0.18, 10.838], [10.397, 6.208, 14.947], [8.18, 1.117, 6.436], [0.695, 7.567, 6.064], [9.844, 1.242, 8.445], [0.072, 10.287, 6.242], [0.232, 5.026, 5.593], [1.578, 10.172, 10.55], [2.716, 5.594, 6.007], [6.854, 4.629, 6.289], [5.634, 1.477, 6.656], [7.288, 1.22, 8.847], [5.487, 5.192, 12.72], [9.772, 1.103, 6.794], [5.295, 2.796, 15.81], [5.046, 8.304, 7.235], [3.22, 8.6, 8.965], [7.792, 7.863, 11.164], [7.688, 6.62, 10.096], [6.85, 6.189, 6.799], [1.682, 8.793, 9.634], [0.929, 5.877, 8.022], [10.278, 2.436, 5.996], [2.644, 0.17, 11.697], [7.044, 1.832, 7.351], [6.975, 1.121, 20.665], [3.122, 2.931, 22.513], [5.539, 1.157, 19.247], [1.873, 6.423, 24.099], [5.976, 4.678, 24.523], [9.448, 6.435, 18.957], [2.856, 9.894, 20.38], [0.726, 4.674, 24.526], [1.874, 2.926, 24.099], [4.298, 1.135, 20.852], [8.371, 2.925, 22.514], [9.513, 1.13, 20.82], [2.172, 5.485, 15.952], [9.785, 8.174, 22.995], [7.123, 2.926, 24.1], [6.716, 6.483, 18.648], [2.887, 2.97, 20.427], [0.729, 8.174, 24.52], [4.536, 8.178, 22.995], [5.65, 9.927, 22.71], [4.297, 4.671, 20.781], [5.488, 4.63, 18.917], [1.517, 3.073, 18.848], [0.728, 1.176, 24.522], [8.37, 6.429, 22.513], [6.952, 4.657, 20.395], [1.471, 6.327, 18.974], [5.542, 8.142, 19.218], [3.169, 4.679, 24.472], [8.058, 6.407, 20.351], [0.399, 6.422, 22.71], [4.254, 6.443, 18.871], [6.704, 9.93, 18.74], [4.31, 8.191, 20.84], [8.189, 9.926, 20.338], [9.533, 8.253, 20.795], [0.401, 2.926, 22.709], [3.12, 9.925, 22.512], [9.459, 10.009, 18.732], [9.786, 4.674, 22.996], [0.686, 1.319, 17.045], [6.718, 2.771, 18.774], [0.341, 1.185, 19.062], [1.783, 8.147, 20.624], [8.42, 1.179, 24.471], [1.872, 9.924, 24.097], [0.349, 8.088, 19.109], [1.793, 1.187, 20.528], [1.73, 4.65, 20.765], [9.786, 1.176, 22.996], [5.978, 1.176, 24.525], [7.122, 6.427, 24.098], [8.097, 2.882, 20.358], [3.17, 8.176, 24.47], [2.902, 6.369, 20.402], [3.17, 1.178, 24.465], [6.986, 8.173, 20.609], [8.417, 4.677, 24.468], [4.536, 4.677, 22.996], [9.433, 4.66, 20.878], [8.421, 8.177, 24.472], [8.37, 9.928, 22.514], [0.224, 4.7, 19.284], [5.65, 2.926, 22.711], [3.121, 6.426, 22.513], [5.979, 8.179, 24.522], [4.214, 2.9, 18.911], [0.397, 9.925, 22.71], [1.474, 9.847, 18.834], [4.538, 1.176, 22.994], [7.124, 9.926, 24.1], [5.649, 6.428, 22.708], [0.08, 4.86, 17.174], [4.2, 9.88, 18.801], [3.937, 2.033, 16.305], [2.01, 3.147, 16.703], [5.537, 4.184, 16.698], [8.128, 4.912, 15.984], [1.614, 5.302, 13.861], [8.693, 0.467, 16.372], [2.722, 9.909, 16.501], [3.84, 0.88, 10.861], [3.041, 4.345, 12.587], [9.48, 2.892, 18.903], [4.2, 8.769, 14.888], [10.07, 9.177, 12.291], [3.594, 6.324, 10.769], [7.353, 1.522, 12.917], [1.286, 3.026, 14.655]]}, "structure_after_r2SCAN": {"cell_angstrom": [10.5, 10.5, 30.0], "elements": "Si O Si O Si O Si Si O O O Si O Si O O O Si O O O O Si O Si O O O O Si O O O O O O Si Si Si Si Si O O O O O Si O O O O O O O O O Si O O O Si Si O O O Si O Si O O Si Si O O Hf Hf O O Hf O Hf O O O O Hf Hf O Hf O Hf O O Hf O O O O O Hf O Hf O O O O Hf O O O O Hf O O Hf O O Hf Hf O O Hf O Hf Hf O Hf O O O Hf O O O Hf O O O O O O Hf Hf O O O O Dy O Ba Dy Ba Ba O O O O Ba Ba Ba O", "tags": "01010000111111011111110110011001001011101000011110000010000101001101001012122112212112211222111221112121111122121111221112221212122122122212122211111111111111111", "positions_angstrom": [[3.743, 9.258, 7.572], [9.628, 2.486, 10.391], [0.996, 9.025, 6.73], [2.189, 2.742, 10.163], [5.669, 6.847, 7.738], [3.729, 0.395, 7.785], [1.188, 6.043, 6.411], [9.689, 3.949, 6.18], [3.007, 6.899, 13.14], [3.284, 9.33, 12.433], [7.47, 6.598, 13.373], [8.795, 1.213, 9.67], [1.333, 7.51, 10.535], [0.601, 3.136, 10.693], [6.398, 7.084, 9.163], [7.655, 9.264, 13.36], [5.407, 7.93, 12.362], [7.018, 8.006, 12.644], [0.42, 4.661, 10.168], [6.692, 1.683, 15.509], [4.887, 3.016, 11.316], [0.568, 3.194, 12.299], [3.985, 4.706, 6.532], [7.845, 3.977, 13.4], [0.732, 1.972, 13.423], [5.349, 4.508, 5.607], [6.988, 3.467, 7.44], [7.4, 5.295, 11.016], [1.885, 0.986, 12.734], [10.188, 5.199, 8.845], [9.614, 4.097, 7.807], [9.953, 1.056, 13.714], [8.946, 6.193, 9.13], [3.477, 3.138, 6.771], [0.719, 7.409, 16.898], [4.702, 2.614, 8.852], [4.557, 3.779, 12.754], [0.798, 5.893, 16.298], [3.835, 2.34, 10.271], [4.295, 1.884, 7.468], [7.134, 5.16, 12.655], [2.595, 9.152, 6.423], [4.532, 5.652, 7.783], [8.241, 4.316, 5.474], [0.747, 9.041, 8.341], [4.966, 2.897, 14.02], [4.03, 8.145, 13.345], [8.671, 0.136, 10.8], [10.433, 5.963, 14.88], [8.18, 1.117, 6.436], [0.695, 7.567, 6.064], [9.844, 1.242, 8.445], [0.072, 10.287, 6.242], [0.232, 5.026, 5.593], [1.578, 10.098, 10.557], [2.716, 5.594, 6.007], [6.854, 4.629, 6.289], [5.634, 1.477, 6.656], [7.288, 1.22, 8.847], [5.497, 5.096, 12.696], [9.772, 1.103, 6.794], [5.32, 2.535, 15.671], [5.046, 8.304, 7.235], [3.22, 8.6, 8.965], [7.839, 7.824, 11.153], [7.686, 6.593, 10.096], [6.85, 6.189, 6.799], [1.68, 8.742, 9.629], [0.929, 5.877, 8.022], [10.278, 2.436, 5.996], [2.683, 0.075, 11.672], [7.044, 1.832, 7.351], [7.073, 0.737, 20.498], [3.223, 2.542, 22.339], [5.642, 0.772, 19.09], [1.975, 6.034, 23.925], [6.078, 4.289, 24.349], [9.531, 6.062, 18.779], [2.971, 9.52, 20.222], [0.828, 4.285, 24.352], [1.975, 2.536, 23.925], [4.393, 0.749, 20.678], [8.473, 2.536, 22.34], [9.615, 0.756, 20.638], [2.259, 5.263, 15.823], [9.886, 7.784, 22.821], [7.225, 2.537, 23.926], [6.83, 6.095, 18.436], [2.987, 2.595, 20.27], [0.83, 7.785, 24.346], [4.637, 7.788, 22.821], [5.752, 9.538, 22.536], [4.393, 4.284, 20.604], [5.569, 4.251, 18.778], [1.598, 2.707, 18.72], [0.83, 0.787, 24.348], [8.472, 6.04, 22.339], [7.049, 4.28, 20.216], [1.567, 5.963, 18.805], [5.639, 7.766, 19.024], [3.271, 4.29, 24.298], [8.151, 6.029, 20.182], [0.501, 6.033, 22.536], [4.359, 6.062, 18.706], [6.825, 9.571, 18.541], [4.41, 7.813, 20.65], [8.283, 9.547, 20.172], [9.615, 7.866, 20.625], [0.503, 2.537, 22.535], [3.221, 9.536, 22.338], [9.571, 9.632, 18.578], [9.888, 4.285, 22.822], [0.815, 0.996, 16.889], [6.82, 2.381, 18.594], [0.454, 0.818, 18.921], [1.88, 7.775, 20.468], [8.522, 0.79, 24.297], [1.974, 9.535, 23.923], [0.441, 7.744, 18.979], [1.896, 0.815, 20.377], [1.826, 4.287, 20.609], [9.888, 0.787, 22.822], [6.079, 0.787, 24.351], [7.223, 6.038, 23.924], [8.196, 2.502, 20.185], [3.272, 7.787, 24.296], [3.0, 6.003, 20.237], [3.271, 0.788, 24.291], [7.075, 7.793, 20.406], [8.519, 4.288, 24.294], [4.637, 4.288, 22.822], [9.52, 4.278, 20.702], [8.522, 7.787, 24.298], [8.471, 9.538, 22.34], [0.325, 4.335, 19.143], [5.751, 2.537, 22.537], [3.222, 6.037, 22.339], [6.08, 7.79, 24.348], [4.295, 2.51, 18.729], [0.499, 9.536, 22.536], [1.581, 9.491, 18.692], [4.639, 0.787, 22.82], [7.225, 9.537, 23.926], [5.751, 6.039, 22.534], [0.189, 4.521, 17.03], [4.308, 9.511, 18.625], [3.967, 1.742, 16.099], [2.095, 2.853, 16.596], [5.576, 3.883, 16.582], [8.142, 4.878, 16.041], [1.652, 5.149, 13.78], [8.648, 0.248, 16.369], [2.788, 9.654, 16.378], [3.834, 0.807, 10.793], [3.076, 4.232, 12.451], [9.563, 2.515, 18.716], [4.403, 8.604, 14.788], [10.065, 9.158, 12.3], [3.606, 6.236, 10.738], [7.316, 1.437, 12.911], [1.328, 2.9, 14.574]]}, "notes_on_the_results": {"known_limit": "Where our DFT code holds a lanthanide's 4f shell in the core, it uses pslibrary's PAW files with an added f projector. That projector was set by agreement with VASP, so a repeat in VASP isn't wholly independent. "}, "run_times": ["melt and quench of 2 cells with the learned potential PET-MAD, 64 runs (161 atoms): 2,192 to 5,043 s each on 4 vCPUs (AMD EPYC, Intel Xeon).", "r²SCAN relaxation in our DFT code, 128 runs (161 atoms): 113 to 1,314 s each on 16 vCPUs (AMD EPYC, Intel Xeon).", "HSE06 single point in our DFT code, 4 runs (161 atoms): 537 to 1,134 s each on 16 vCPUs (AMD EPYC, Intel Xeon)."]}